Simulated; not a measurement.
{"formula": "CrRh5As", "space_group": "P4/mmm", "property": "altermagnetism and spin splitting", "method": {"name": "r²SCAN", "program": "dft", "known_error": "Its classing of a given order agreed with a second analysis for all 137 antiferromagnets in our tests, so it is as sure as the calculated order and structure."}, "notes": ["In the calculated order, spins are opposed in all of the Cr–Cr pairs at 3.87 Å and in none at 5.47 Å. The real crystal's pattern can be another.", "The remaining notes are on the crystal's structure and ground state.", "r²SCAN puts the magnetic metals Cr, Fe and Co too low in energy beside many of their compounds, so one that has been made can seem unstable, most of all where that element is among its competing phases.", "r²SCAN can give a metal moments that are too large, or that the real one lacks, and can choose the wrong order."], "values": {"is_altermagnet": false, "largest_spin_moment_within_a_sphere_μB": 2.39}, "structure": {"cell": {"a": 3.869, "c": 6.726}, "sites": [["Cr", "1a", 0, 0, 0], ["Rh", "1c", 0.5, 0.5, 0], ["Rh", "4i", 0, 0.5, 0.2721], ["As", "1d", 0.5, 0.5, 0.5]], "relaxed_in": "r²SCAN", "starting_structure": "a calculated one from the Open Quantum Materials Database"}, "ground_state": {"method": "r²SCAN", "program": "dft", "energy_above_hull_meV_per_atom": 94, "magnetic_order": "antiferromagnetic"}, "notes_on_the_results": {"notes": ["It isn't an altermagnet, since a translation takes one spin's atoms to the other's, which makes the two spins' bands the same at every k-point. None of the orders that were searched is one."]}}